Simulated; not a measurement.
{"formula": "CaCo2O2(PO4)2", "space_group": "Fddd", "property": "magnetic ground state among collinear orders", "method": {"name": "r²SCAN+U (U = 2.3 eV on Co)", "program": "dft", "known_error": "On oxides and halides with a U in our tests, it told rightly whether a magnet has a net moment or is an antiferromagnet in 158 of 184, missed measured ordered moments by 0.3 μB on average, and gave an order to 10 of 11 that really have none. Its competing phases and elements may have used any of our builds. Put on one zero, their energies agreed within 0.13 meV per atom in nine of ten, but about one magnetic run in fifty ended in another state."}, "notes": ["The moments are spins alone, and a site's is that within a sphere whose radius is about 0.4 of its atom's shortest bond.", "A label such as O1 counts that element's sites, in the structure's order.", "The polarisation is averaged over about 0.1 eV.", "Moments that are too large can reverse the polarisation's sign, as they do in iron."], "caution": "Some of these results are doubtful; see the notes after them.", "structure": {"origin_choice": 2, "cell": {"a": 7.339, "b": 11.085, "c": 15.638}, "sites": [["Ca", "8a", 0.125, 0.125, 0.125], ["Co", "16d", 0.5, 0.5, 0.5], ["P", "16g", 0.125, 0.125, 0.3336], ["O", "16g", 0.125, 0.125, 0.5401], ["O", "32h", 0.0443, 0.3733, 0.2231], ["O", "32h", 0.1205, 0.0119, 0.858]], "relaxed_in": "r²SCAN+U (U = 2.3 eV on Co)", "starting_structure": "a calculated one from the Alexandria database"}, "values": {"magnetic_order": "ferromagnetic", "kind_of_order_is_decided_in_this_method": false, "net_moment_μB_per_formula_unit": 5.43, "magnetisation_T": 0.4, "site_moments_μB": {"Co": 2.05, "O1": 0.38}, "spin_polarisation_at_fermi_level_percent": 49, "list_of_orders": [{"order": "parallel spins", "energy_meV_per_magnetic_atom": 0}, {"order": "spins opposed in all of the Co–Co pairs at 3.32 Å and half at 4.32 Å", "energy_meV_per_magnetic_atom": 7.1}, {"order": "spins opposed in all of the Co–Co pairs at 3.32 Å and none at 4.32 Å", "energy_meV_per_magnetic_atom": 7.4}, {"order": "spins opposed in all of the Co–Co pairs at 3.32 Å and all at 4.32 Å", "energy_meV_per_magnetic_atom": 8.3}]}, "ground_state": {"method": "r²SCAN+U", "program": "dft", "energy_above_hull_meV_per_atom": 141}, "notes_on_the_results": {"notes": ["By their coarse meshes of k-points, the list's energies can be several meV off.", "The magnetic order is undecided, since the lowest states are too close to rank with confidence. One of them has opposed spins and no net moment, and the values are for another.", "This is the lowest state found from 12 collinear starts. The list's distances and energies, per Co, are from rougher runs with fewer k-points, on the structure relaxed from parallel spins. With the two compared states relaxed and with the full k-points, the best other state (spins opposed in half of the pairs at 3.32 Å and none at 4.32 Å) lies 3.7 meV per Co higher. The list leaves out further states, from +8.4 up.", "The electrons with a U may settle in several states, and this is the lowest that a search found in this cell.", "It isn't a half-metal: the majority spin has a gap of 0.08 eV, but the Fermi level lies 0.19 eV below it.", "The crystal comes out as a metal with its U, which suits insulators: a U favours moments, and an order of charges or orbitals that would open a gap can be missed."]}}